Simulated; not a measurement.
{"formula": "La2ZrS5", "space_group": "Pnma", "property": "relaxed structure and ground state", "method": {"name": "SCAN", "program": "VASP 6.6.1", "in_general": "The crystal is relaxed with density functional theory in VASP, a plane-wave PAW code, using SCAN, a meta-GGA functional, with spin. DFT starts from a learned potential's guess (PET-MAD or PET-OMat) where that lies near the starting structure, and from the starting structure too where the guess goes far. A few collinear magnetic orders are tried wherever a moment survives, and the relaxation keeps the starting symmetry unless such an order lowers it. All this is at 0 K, for perfectly ordered crystals, without zero-point energy, spin–orbit coupling, a Hubbard U or long-range dispersion forces. VASP gives the energies, forces and stresses, and our own optimiser moves the atoms and the cell, with the stress corrected for the finite cutoff."}, "structure": {"cell": {"a": 11.582, "b": 8.218, "c": 7.439}, "sites": [["La", "8d", 0.1722, 0.0017, 0.0533], ["Zr", "4c", 0.0095, 0.25, 0.573], ["S", "4c", 0.0041, 0.25, 0.942], ["S", "4c", 0.191, 0.25, 0.3587], ["S", "4c", 0.293, 0.25, 0.8367], ["S", "8d", 0.0756, 0.5339, 0.6745]], "relaxed_in": "SCAN", "starting_structure": "a measured one from the Crystallography Open Database", "before_relaxation": {"space_group": "Pnma", "cell": {"a": 11.478, "b": 8.201, "c": 7.38}, "sites": [["La", "8d", 0.1712, 0.0018, 0.0584], ["Zr", "4c", 0.01, 0.25, 0.5709], ["S", "4c", 0.0044, 0.25, 0.9423], ["S", "4c", 0.1931, 0.25, 0.3594], ["S", "4c", 0.2915, 0.25, 0.84], ["S", "8d", 0.0736, 0.5347, 0.6777]]}}, "values": {"volume_Å3_per_atom": 22.13, "density_g_per_cm3": 4.97, "formation_energy_eV_per_atom": -2.308, "band_gap_eV": 1.45, "least_direct_gap_eV": 1.45, "magnetic_order": "none"}, "measured": ["Measured at 100 K: a = 11.478 Å, b = 8.201 Å and c = 7.380 Å (Raw and Ibers, Acta Crystallographica E, 2011; COD 2232987). The relaxed volume is 1.9% larger. In the measured cell, the relaxed fractional coordinates put every atom within 0.04 Å of its measured place."], "notes_on_the_results": {"notes": ["Relaxed La₂ZrS₅: space group Pnma, 32 atoms in the primitive cell, 22.13 Å³ per atom, 4.97 g/cm³", "Neighbours: La has 9 S (8 at 2.91 to 3.07 and 1 at 3.52 Å). Zr has 7 S at 2.57 to 2.75 Å. S1 has 1 Zr at 2.75 Å and 4 La (2 at 2.91 and 2 at 2.94 Å). S2 has 1 Zr at 2.64 Å and 4 La (2 at 2.98 and 2 at 3.06 Å). S3 has 1 Zr at 2.60 Å and 4 La (2 at 2.95 and 2 at 2.98 Å). S4 has 2 Zr at 2.57 and 2.74 Å (106° apart) and 3 La (1 at 3.05, 1 at 3.07 and 1 at 3.52 Å).", "Formation energy: −2.308 eV per atom, from double hcp La (space group P6_3/mmc), ω-Zr (space group P6/mmm; SCAN puts this form 15 meV per atom lower than hcp Zr) and orthorhombic S₈ (space group Fddd).", "Magnetism: no moments survive from a start with parallel spins.", "Band gap (SCAN): 1.45 eV, direct, at Γ."]}, "run_times": {"this_calculation": ["The learned potential PET-MAD, first guess at the structure, which DFT may not use (32 atoms): 15 s on 4 vCPUs (AMD EPYC).", "VASP, SCAN single point (32 atoms, 8 k-points, spin-polarised, light settings): 3.0 h on 4 vCPUs (AMD EPYC).", "VASP, SCAN single point (32 atoms, 36 k-points): 11 min on 16 vCPUs (Intel Xeon).", "The learned potential PET-OMat, finite-difference Hessian to precondition DFT's relaxation (32 atoms): 14 s on 4 vCPUs (AMD EPYC).", "VASP, SCAN relaxation (32 atoms, 8 k-points, 5 steps): 21 min on 16 vCPUs (Intel Xeon).", "VASP, SCAN single point with band energies (32 atoms, 18 k-points, bands at 65 k-points): 36 min on 16 vCPUs (Intel Xeon).", "Together these used 30 vCPU-hours."]}}